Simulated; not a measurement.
{"material": "amorphous Ca₇₀Zr₂₀Mg₅P₅", "nominal_atomic_percent": {"Ca": 70.0, "Mg": 5.0, "P": 5.0, "Zr": 20.0}, "how_its_cells_were_made": "The learned potential PET-MAD-S 1.6 cooled 6 melts of about 100 atoms (starting temperature 1900 to 2000 K) at 21 to 22 K/ps, with its pressure corrected to DFT's, to 45% of their starting temperature, and then to 300 K in a few ps. VASP, in r²SCAN at one k-point, without spin, then relaxed each glass's atoms and volume at 0 K. So fast a quench leaves more disorder than a real glass has, and the composition may really crystallise or unmix.", "caution": "Some of these results are doubtful; see the notes after them.", "cell": "Number 4 of 6. One cell's values scatter about the glass's.", "atoms_in_the_cell": {"Ca": 71, "Mg": 5, "P": 6, "Zr": 20}, "structure": {"method": "A learned potential's quench, relaxed in r²SCAN by VASP.", "cubic_cell_side_angstrom": 15.437, "positions_angstrom": {"Ca": [[11.52, 11.85, 5.79], [2.97, 5.16, 2.86], [12.71, 7.0, 15.21], [9.16, 7.39, 5.15], [6.89, 0.05, 13.85], [14.73, 15.17, 4.07], [2.77, 10.49, 6.47], [4.94, 2.71, 4.72], [10.73, 5.54, 9.18], [13.05, 7.07, 5.81], [11.94, 9.09, 2.99], [15.07, 10.87, 4.2], [6.85, 5.24, 2.52], [4.48, 3.04, 15.16], [10.82, 5.15, 2.64], [11.56, 1.18, 3.09], [6.77, 4.08, 10.59], [2.89, 14.71, 5.27], [5.26, 7.63, 4.91], [15.02, 13.48, 7.17], [9.28, 7.9, 0.62], [0.81, 1.43, 13.56], [9.86, 2.85, 12.21], [14.08, 15.37, 0.29], [14.92, 5.7, 8.69], [10.17, 6.77, 12.64], [10.72, 14.9, 14.24], [2.86, 10.54, 14.73], [2.63, 9.25, 2.78], [1.38, 6.84, 5.88], [8.9, 14.28, 2.2], [5.96, 8.8, 1.25], [3.55, 3.92, 8.27], [2.67, 5.27, 11.79], [11.33, 15.25, 7.13], [3.39, 6.78, 15.26], [13.61, 4.76, 12.07], [1.49, 2.94, 5.55], [4.46, 7.53, 8.58], [6.67, 12.19, 0.18], [14.23, 2.01, 7.02], [0.43, 4.5, 15.27], [4.82, 8.61, 12.22], [12.32, 3.14, 15.19], [13.01, 8.43, 10.77], [5.45, 0.07, 2.17], [11.49, 3.84, 6.14], [7.92, 13.9, 6.0], [1.5, 9.13, 10.23], [3.42, 14.38, 14.2], [14.54, 10.44, 0.36], [14.46, 9.94, 7.7], [8.5, 2.09, 4.76], [7.3, 4.83, 7.03], [7.79, 7.6, 10.0], [10.49, 11.22, 14.99], [5.98, 0.94, 7.99], [0.32, 7.84, 13.42], [8.65, 10.72, 3.34], [4.09, 1.71, 11.46], [6.87, 5.77, 13.99], [5.17, 11.96, 3.82], [8.56, 2.51, 0.7], [14.31, 3.73, 3.31], [10.54, 9.33, 8.19], [1.77, 13.08, 1.88], [1.89, 1.49, 1.97], [6.98, 10.39, 7.12], [0.4, 2.47, 10.2], [12.41, 12.87, 2.19], [15.17, 7.22, 2.38]], "Mg": [[7.69, 0.64, 10.85], [7.73, 9.69, 13.44], [4.79, 13.12, 7.45], [5.48, 12.06, 12.51], [2.25, 0.36, 8.39]], "P": [[14.67, 4.73, 5.99], [10.98, 12.76, 11.86], [8.8, 15.09, 8.59], [0.26, 10.57, 12.67], [13.08, 12.83, 14.75], [11.75, 9.0, 13.41]], "Zr": [[10.19, 10.21, 11.55], [10.72, 15.2, 10.65], [7.44, 10.76, 10.48], [9.65, 12.52, 9.36], [12.07, 2.41, 9.67], [9.43, 2.2, 8.64], [1.09, 14.57, 11.16], [6.91, 13.42, 9.62], [13.76, 15.18, 9.63], [13.09, 11.13, 12.74], [4.17, 14.01, 10.48], [13.04, 1.41, 12.08], [2.4, 11.94, 11.83], [12.34, 12.24, 9.65], [13.43, 14.14, 12.32], [8.42, 12.81, 12.32], [14.99, 12.16, 10.55], [2.11, 12.61, 9.0], [4.55, 11.0, 9.79], [0.23, 12.94, 13.81]]}}, "density": {"method": "The volume that VASP's r²SCAN gave after the learned potential's quench.", "known_error": "Against 31 measured amorphous metals it was 3% high on average, and its root-mean-square error in a change was 9%.", "g_per_cm3": 2.25}, "resistivity": {"method": "Calculated by the Kubo–Greenwood formula, in r²SCAN without spin, by our plane-wave PAW DFT code, at 500 eV on a shifted 3×3×3 mesh. The formula's delta function is broadened to a half-width of 0.1 eV at 1/e of its height. The conductivity is averaged over the axes. The structure is VASP's relaxed one, with no thermal motion, so the temperature enters only by the Fermi function. Spin–orbit coupling, localisation beyond the cell, and a real sample's impurities, voids and surfaces are left out.", "known_error": "It narrowly missed our bar on 93 measured amorphous metals with under 40% of Mn, Fe and Co. It was about 10% low on average, and the root-mean-square error of the logarithm was 26% (32% among films), against 53% for one constant. By a split made afterwards, the 71 that are based on transition metals give 21% against 28%, with 83% of clearly different pairs in the right order, where our bar is 85%. All ten that measure over 300 µΩ cm came out at 0.4 to 0.7 of that. Only one of the 93 held nitrogen, and none was a boride or phosphide of an early transition metal.", "at_300_k_microohm_cm": 134.0, "at_other_broadenings_microohm_cm": {"0.05 eV": 131.0, "0.2 eV": 135.0, "0.4 eV": 162.0}, "notes_on_the_results": {"cautions": ["Among the checked alloys that were calculated at 100 to 200 µΩ cm, one constant did as well as this method (22%), so a small difference from another such alloy may not be real."]}}, "density_of_states": {"method": "Our sums over the same levels, in r²SCAN without spin, by our plane-wave PAW DFT code, each broadened by exp(−x²/s²) with s = 0.15 eV, and counting both spins.", "known_error": "It wasn't checked against measurements. A measured Sommerfeld coefficient is larger than the bare one, by the electrons' coupling to vibrations and spins.", "at_the_fermi_level_per_ev_and_atom": 1.0}, "notes_on_the_results": {"caution": ["Some or all of this alloy's cells have partly unmixed, into domains about as wide as a cell. So the values can depend on the cell's size, and needn't be a uniform glass's."]}, "run_times": ["r²SCAN ground state and Kubo–Greenwood sums in our DFT code (102 atoms): 654 s on 16 vCPUs (AMD EPYC)."]}